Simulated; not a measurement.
{"formula": "V3AsO9", "space_group": "Cc", "property": "orbital make-up of the electronic states", "method": {"name": "r²SCAN, with Löwdin's projections of the states", "program": "our DFT code", "known_error": "In our tests on 61 crystals, our DFT code and VASP agreed within 0.05 eV on a centre and 1 point on a share nine times in ten, but another choice of orbitals often changes a share by 10 to 60% of itself, and typically moves a centre by 0.1 eV, or by 0.3 for an early metal's d and 0.7 for a metal's p."}, "notes": ["Our DFT code projects the states on free atoms' orbitals, made orthogonal by Löwdin's method, and our own script averages over energy, so counts and shares are approximate.", "A shell's centre is the mean energy of the middle 80% of its filled states, over all its element's atoms, and its marks are the means around their 10% and 90% points. Its count includes its share of the bonds, so a formally empty shell has one too.", "What a shell has below the lowest energy that is counted, as in the 2s bands of N, O and F, is left out, so its count can be short.", "Energies are from the valence-band top, and states are counted down to −12 eV, or −17 for As 4s. A shell may have gaps between its marks, so its centre is a mean and needn't be a level. Weight in a distant band can pull a mark far out, and the centre too.", "The shares of the highest filled and the lowest empty state are means over any states that are degenerate with them. Those within 0.3 eV can differ, since a flatter band nearby can outweigh that state.", "The rest of the states lies in shells that aren't named, such as most elements' outer s, or in no orbital, as between the atoms. Most metals' empty p shells aren't projected on, so their neighbours' counts and shares take in part of that weight.", "The remaining notes are on the crystal's structure and ground state.", "In our tests on thirteen oxides of pentavalent V, the gap in r²SCAN was from 13% narrower than the measured one to 30% wider, and more often wider."], "structure": {"cell": {"a": 14.827, "b": 7.37, "c": 10.462, "beta": 124.42}, "sites": [["V", "4a", 0, 0.0441, 0], ["V", "4a", 0.075, 0.4534, 0.9182], ["V", "4a", 0.365, 0.1642, 0.5755], ["As", "4a", 0.2106, 0.2474, 0.7049], ["O", "4a", 0.0429, 0.2301, 0.9417], ["O", "4a", 0.1142, 0.0678, 0.6536], ["O", "4a", 0.1077, 0.4102, 0.5754], ["O", "4a", 0.1779, 0.4449, 0.9091], ["O", "4a", 0.2447, 0.183, 0.5711], ["O", "4a", 0.3375, 0.045, 0.4313], ["O", "4a", 0.4296, 0.411, 0.8568], ["O", "4a", 0.4184, 0.3726, 0.5616], ["O", "4a", 0.4647, 0.0468, 0.7438]], "relaxed_in": "r²SCAN", "starting_structure": "a calculated one from the Alexandria database"}, "values": {"filled_shells": {"V 3d": {"electrons_per_atom": 2.9, "centre_eV": -3.45, "lower_mark_eV": -4.9, "upper_mark_eV": -1.8}, "As 4s": {"electrons_per_atom": 1.4, "centre_eV": -6.07, "lower_mark_eV": -9.1, "upper_mark_eV": -0.1}, "As 4p": {"electrons_per_atom": 1.5, "centre_eV": -3.61, "lower_mark_eV": -5.2, "upper_mark_eV": -0.2}, "O 2p": {"electrons_per_atom": 4.7, "centre_eV": -2.59, "lower_mark_eV": -4.8, "upper_mark_eV": -1.0}}, "shares_within_0.3_eV_of_the_valence_band_top_percent": {"O 2p": 58, "As 4s": 17, "As 4p": 14, "V 3d": 6, "the rest": 4}, "shares_within_0.3_eV_of_the_conduction_band_bottom_percent": {"V 3d": 76, "O 2p": 18, "As 4p": 2, "the rest": 4}, "shares_of_the_highest_filled_state_percent": {"O 2p": 58, "As 4s": 18, "As 4p": 15, "V 3d": 4, "the rest": 4}, "shares_of_the_lowest_empty_state_percent": {"V 3d": 77, "O 2p": 16, "As 4p": 3, "the rest": 4}}, "ground_state": {"method": "r²SCAN", "program": "our DFT code", "energy_above_hull_meV_per_atom": 29, "magnetic_order": "none"}, "run_times": {"this_property": ["Our DFT code, r²SCAN single point with density of states (26 atoms, 4×4×4 k-mesh, 9×9×9 k-mesh for the density of states): 2.3 min on 16 vCPUs (AMD EPYC)."]}}